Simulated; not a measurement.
{"formula": "LuFe2O4", "space_group": "Pm", "property": "altermagnetism and spin splitting", "method": {"name": "r²SCAN+U (U = 2.5 eV on Fe)", "program": "dft", "known_error": "Its classing of a given order agreed with a second analysis for all 137 antiferromagnets in our tests, so it is as sure as the calculated order and structure."}, "notes": ["The remaining notes are on the crystal's structure and ground state.", "In our tests on oxides, the gap in r²SCAN with a U missed measured ones by 0.5 eV on average, and was about as often too wide as too narrow.", "r²SCAN+U can choose the wrong magnetic order, or give one to a crystal that really has none."], "caution": "The crystal's structure or ground state is in some doubt; see the notes after the results.", "structure": {"cell": {"a": 5.82, "b": 3.249, "c": 8.389, "beta": 100.3}, "sites": [["Lu", "1a", 0, 0, 0], ["Lu", "1b", 0.4623, 0.5, 0.8685], ["Fe", "1a", 0.123, 0, 0.5658], ["Fe", "1a", 0.6607, 0, 0.5723], ["Fe", "1b", 0.3322, 0.5, 0.3062], ["Fe", "1b", 0.7997, 0.5, 0.293], ["O", "1a", 0.0861, 0, 0.313], ["O", "1a", 0.2049, 0, 0.8014], ["O", "1a", 0.5611, 0, 0.3299], ["O", "1a", 0.6895, 0, 0.7999], ["O", "1b", 0.2609, 0.5, 0.0732], ["O", "1b", 0.3939, 0.5, 0.5581], ["O", "1b", 0.7742, 0.5, 0.0631], ["O", "1b", 0.8711, 0.5, 0.539]], "relaxed_in": "r²SCAN+U (U = 2.5 eV on Fe)", "starting_structure": "a calculated one from the Open Quantum Materials Database"}, "values": {"is_altermagnet": false, "largest_spin_moment_within_a_sphere_μB": 3.83}, "ground_state": {"method": "r²SCAN+U", "program": "dft", "energy_above_hull_meV_per_atom": 27, "magnetic_order": "antiferromagnetic"}, "notes_on_the_results": {"notes": ["In the calculated order, spins are parallel out to 2.74 Å, and opposed in half of the Fe2–Fe4 pairs at 3.08 Å and in none of the Fe3–Fe4 pairs at 3.08 Å. An element's sites are numbered as they come in the structure. The real crystal's pattern can be another.", "It isn't an altermagnet, since a translation takes one spin's atoms to the other's, which makes the two spins' bands the same at every k-point. None of the orders that were searched is one.", "The remaining notes are on the crystal's structure and ground state.", "Another structure of this formula, one from the Materials Project in space group P-1, lies 7 meV per atom below the crystal.", "The lowest calculated mixture of competing phases rests on the fitted energy of Fe, with which that metal's compounds are usually off by 0.1 eV for each of its atoms, and seldom by over 0.3. Alloys and other metal-rich compounds of Fe are left out in r²SCAN+U, and one of them might lower the mixture.", "In its magnetic order, a distortion shifts atoms by up to 0.02 Å, which is averaged out in the structure that is given."]}}